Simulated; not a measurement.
{"formula": "UO2Br2·3H2O", "space_group": "P2_1/c", "property": "refractive index and optical absorption", "method": {"name": "r²SCAN+rVV10 by independent particles, moved to HSE06's gap, without excitons, local fields, phonons or spin–orbit coupling", "program": "dft", "known_error": "In our tests on three crystals of molecules or rare-gas atoms the refractive index was 6 to 9% too high, partly because their relaxed cells are denser than the measured ones."}, "notes": ["The onsets rest on HSE06's gap, which is too narrow in such crystals, and leave out excitons, which lower a real edge and so take back much of that error, or reverse it. In our two tests, that gap lay 0.3 and 0.4 eV above the measured edge of absorption.", "The remaining notes are on the crystal's structure and ground state.", "Where empty 5f levels set the gap, that in r²SCAN+rVV10 can be far narrower than a hybrid functional's, and we haven't tested it against measurement.", "With spin–orbit coupling a gap in r²SCAN+rVV10 is usually too narrow, so it needn't be nearer the real one than the gap without."], "caution": "Some of these results are doubtful; see the notes after them.", "structure": {"cell": {"a": 9.506, "b": 6.407, "c": 12.786, "beta": 91.19}, "sites": [["U", "4e", 0.244, 0.087, 0.4197], ["O", "4e", 0.0912, 0.2355, 0.4421], ["O", "4e", 0.1423, 0.7635, 0.9166], ["O", "4e", 0.2038, 0.5589, 0.0949], ["O", "4e", 0.3626, 0.2173, 0.0535], ["O", "4e", 0.4005, 0.5599, 0.9038], ["H", "4e", 0.0466, 0.7001, 0.3948], ["H", "4e", 0.2039, 0.6343, 0.383], ["H", "4e", 0.1642, 0.6964, 0.1072], ["H", "4e", 0.2523, 0.516, 0.1596], ["H", "4e", 0.3126, 0.1403, 0.1077], ["H", "4e", 0.4535, 0.2365, 0.5822], ["Br", "4e", 0.1369, 0.0185, 0.2071], ["Br", "4e", 0.3731, 0.0703, 0.8102]], "relaxed_in": "r²SCAN+rVV10", "starting_structure": "a calculated one from the Materials Project"}, "values": {"refractive_index_at_long_wavelengths": 1.76, "electronic_permittivity": 3.11, "refractive_index_at_589_nm": 1.82, "refractive_index_at_589_nm_by_polarisation": {"at 6° from a": 1.8, "along b": 1.81, "nearly perpendicular to the ab plane": 1.85}, "birefringence_at_long_wavelengths": 0.021, "birefringence_at_589_nm": 0.044, "abbe_number": 16, "onset_of_direct_absorption_at_1_per_μm_eV": 3.37, "onset_above_band_gap_eV": 0.01, "onset_of_direct_absorption_at_10_per_μm_eV": 3.5, "direct_absorption_at_589_nm_per_μm": 0, "efficiency_of_an_ideal_solar_cell_0.5_μm_thick_by_direct_absorption_percent": 1.8}, "ground_state": {"method": "r²SCAN+rVV10", "program": "dft", "energy_above_hull_meV_per_atom": 0, "magnetic_order": "none"}, "notes_on_the_results": {"notes": ["Every transition is moved up by 1.34 eV, which makes the least direct gap 3.37 eV, as in HSE06. That is also its band gap, to within 0.02 eV.", "The transition across r²SCAN+rVV10's least direct gap, at Γ, is weak: its Kane energy 2|p|²/m is 0.02 eV, as a mean over polarisations. Several states lie at each end, and the Kane energy is summed over those at one end. No transition at that point up to 3.0 eV higher has a mean Kane energy of 1 eV.", "The polarisations' onsets lie close together: their spread, from where one reaches 1 per μm to where all do, is 0.03 eV.", "Up to 10 eV, the mean ε₂, smoothed by 0.1 eV, has peaks of 1.9 at 3.9 eV, 0.87 at 6.0 eV, 0.67 at 6.5 eV and 4.8 at 9.1 eV.", "With an empty 5f shell, the real absorption can begin far under HSE06's gap. UO₃'s begins about 1 eV under it (Wei et al., Chem. Sci. 16, 6744, 2025), and uranyl salts absorb from 2.5 eV (Skrodzki et al., Sci. Rep. 8, 11629, 2018), though our HSE06 gives UO₂F₂ a gap of 5.0 eV. If p, d or f levels of uranium form a band edge, spin–orbit coupling mixes them, which can brighten a weak or forbidden transition, though not one that parity forbids. r²SCAN+rVV10 misplaces the f levels of uranium, so the transitions from or to them are unreliable.", "Spin–orbit coupling, which is left out, narrows the least direct gap by 0.33 eV, and may move the onsets by as much. A solar cell's efficiency could be far from this one.", "A uranyl group also absorbs light from about 2.5 eV (Skrodzki et al., 2018, Sci. Rep. 8, 11629), by an excitation within the group, which a band gap leaves out."]}, "run_times": {"this_property": ["HSE06 single point with band energies (56 atoms, 18 k-points, bands at 9 k-points): 12 min on 32 vCPUs (Intel Xeon).", "r²SCAN+rVV10 single point with independent-particle optics (56 atoms, 24 k-points, 12-point k-mesh for the optics, 342 bands, k·p interpolation between the k-points): 1.9 min on 16 vCPUs (Intel Xeon).", "r²SCAN+rVV10 single point with independent-particle optics (56 atoms, 24 k-points, 1 k-point for the optics, 127 empty bands): 57 s on 16 vCPUs (Intel Xeon).", "Together these used 7.0 vCPU-hours."]}}